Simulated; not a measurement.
{"formula": "Fe5Sn(PO4)6", "space_group": "R3", "property": "Mössbauer parameters", "of": {"nucleus": "119Sn"}, "method": {"name": "r²SCAN", "program": "dft", "known_error": "In our tests its isomer shifts missed 27 measured ones by 0.12 mm/s on average, and its splittings were typically a quarter off, and too large for tin(II)."}, "notes": ["The parameters are for atoms at rest. Velocities are for the γ ray of 23.87 keV. They are calculated without the U, on the structure and in the magnetic order that r²SCAN+U gave. The splitting has the sign of eQVzz, for the excited level's tabulated quadrupole moment Q of −132 mb (Stone, IAEA, INDC(NDS)-0833, 2021).", "The hyperfine field rests on the calculated magnetic order, leaves out its orbital and dipolar parts, and isn't given as a value. At Sb in Pd₂MnSb it was 15% too large (Phys. Rev. C 13, OSTI 7362589).", "The isomer shift is against CaSnO₃ or SnO₂, from the density at the nucleus by a straight line that is fitted to the measured shifts of 27 sites. How well it ranks similar crystals hasn't been tested.", "Spin–orbit coupling is left out, which can move the gradients at and beside Sn. In our tests it moved some heavy elements' by next to nothing, and Bi's in Bi₂Se₃ by over half.", "The gradients are those of the magnetic state, whose order, uneven filling of the orbitals or slight distortion can give a site a gradient or an asymmetry that the structure's symmetry forbids.", "The remaining notes are on the crystal's structure and ground state.", "In our tests on oxides, the gap in r²SCAN with a U missed measured ones by 0.5 eV on average, and was about as often too wide as too narrow.", "r²SCAN+U can choose the wrong magnetic order, or give one to a crystal that really has none."], "caution": "Some of these results are doubtful; see the notes after them.", "values": {"sites": {"Sn": {"isomer_shift_mm_per_s": -0.24, "quadrupole_splitting_mm_per_s": -0.22, "Vzz_1e21_V_per_m2": 2.58, "asymmetry": 0.17, "Vzz_axis": "at 59° to its shortest bond (to O)", "contact_hyperfine_field_T": null}}}, "structure": {"cell": {"a": 8.611, "c": 20.497}, "sites": [["Fe", "3a", 0, 0, 0], ["Fe", "3a", 0, 0, 0.1395], ["Fe", "3a", 0, 0, 0.3479], ["Fe", "3a", 0, 0, 0.4948], ["Fe", "3a", 0, 0, 0.6421], ["Sn", "3a", 0, 0, 0.8535], ["P", "9b", 0.0055, 0.7081, 0.2438], ["P", "9b", 0.0365, 0.366, 0.4128], ["O", "9b", 0.0026, 0.2053, 0.809], ["O", "9b", 0.0104, 0.8273, 0.9212], ["O", "9b", 0.0157, 0.1768, 0.4225], ["O", "9b", 0.0152, 0.8106, 0.3051], ["O", "9b", 0.1391, 0.6746, 0.8494], ["O", "9b", 0.1453, 0.4647, 0.3534], ["O", "9b", 0.1608, 0.4843, 0.7377], ["O", "9b", 0.172, 0.6836, 0.2342]], "relaxed_in": "r²SCAN+U (U = 2.5 eV on Fe)", "starting_structure": "a calculated one from the Materials Project"}, "ground_state": {"method": "r²SCAN+U", "program": "dft", "energy_above_hull_meV_per_atom": 30, "magnetic_order": "ferrimagnetic"}, "notes_on_the_results": {"notes": ["At Sn the calculation gives a contact hyperfine field of −4.7 T, counted as positive along the crystal's net spin moment.", "By Löwdin's projections, Sn's valence shell holds 0.75 s and 1.40 p electrons, of which the p orbital along the axis of Vzz holds 0.47 electrons, and the two across it 0.47 each on average. These counts move charge from anions to cations, so they compare only between sites with like neighbours, and to about 0.03 electron. In our tests an imbalance of under 0.2 electron followed the gradient poorly. In a few test crystals an s electron was worth about +3.6 mm/s of shift, and a p electron −0.4.", "By the DFT code in r²SCAN the crystal is a metal, with moments of up to 3.95 μB, so these values are of another state than the DFT code's in r²SCAN+U.", "The remaining notes are on the crystal's structure and ground state.", "The electrons with a U may settle in several states, and this is the lowest that a search found in this cell."]}, "run_times": {"this_property": ["r²SCAN single point, 3 runs (36 atoms, spin-polarised): from 86 s (3×3×3 k-mesh) to 12 min (6×6×6 k-mesh) on 16 vCPUs (AMD EPYC), summing to 23 min.", "r²SCAN single point with electric field gradients, 2 runs (36 atoms, spin-polarised): 5.0 min (5×5×5 k-mesh) and 9.9 min (6×6×6 k-mesh) on 16 vCPUs (AMD EPYC).", "Together these used 10 vCPU-hours."]}}